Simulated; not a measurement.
{"formula": "AlTi4N3", "space_group": "P6_3/mmc", "property": "the optical frequencies, with the atoms that move in each", "method": {"name": "lattice dynamics at Γ, starting from the crystal as relaxed in r²SCAN+D4", "program": "our DFT code", "run_in": "r²SCAN+D4", "as_run": ["Our DFT code calculated the vibrations at Γ from displacements in r²SCAN+D4, for the relaxed crystal."], "in_general": "The harmonic frequencies at the zone centre of the primitive cell are calculated in the ground state's own method and magnetic order, for a metal or an insulator. They leave out the longitudinal shift, anharmonicity and the rest of the zone, so they can't show that a crystal is stable. Against 15 or more crystals' measurements, r²SCAN's and HSE06's highest frequency was typically 2 or 3% off, more if soft. Our DFT code gives the force constants, or VASP the forces on displaced atoms, from which our own scripts take them. The scripts impose the crystal's symmetry and the acoustic sum rule, and find the modes."}, "notes": ["Our DFT code calculated the vibrations at Γ from displacements in r²SCAN+D4, for the relaxed crystal."], "structure": {"cell": {"a": 2.972, "c": 23.335}, "sites": [["Al", "2c", "1/3", "2/3", 0.25], ["Ti", "4e", 0, 0, 0.1545], ["Ti", "4f", "1/3", "2/3", 0.0539], ["N", "2a", 0, 0, 0], ["N", "4f", "1/3", "2/3", 0.6052]], "relaxed_in": "r²SCAN+D4", "starting_structure": "a measured one from the Crystallography Open Database"}, "values": {"lowest_optical_vibration_at_Γ_in_cm⁻¹": 71, "highest_vibration_at_Γ_without_the_longitudinal_shift_in_cm⁻¹": 620}, "notes_on_the_results": {"notes": ["Optical vibrations at Γ in cm⁻¹, each with the element that has the largest share of its kinetic energy: 71 (×2, 81% Ti), 100 (×2, 63% Ti), 107 (81% Ti), 145 (×2, 88% Ti), 159 (66% Ti), 164 (×2, 62% Al), 189 (×2, 62% Al), 215 (×2, 97% Ti), 221 (×2, 71% Ti), 230 (88% Ti), 236 (×2, 100% Ti), 237 (×2, 91% Ti), 284 (48% Al), 343 (60% Al), 352 (96% Ti), 387 (58% Ti), 409 (100% Ti), 418 (86% Ti), 505 (×2, 89% N), 505 (×2, 89% N), 565 (82% N), 567 (82% N), 578 (88% N), 581 (88% N), 586 (×2, 89% N), 588 (×2, 89% N), 597 (×2, 88% N), 599 (×2, 88% N), 611 (95% N), 620 (95% N).", "Each element's frequency in cm⁻¹, if one of its atoms moved in every primitive cell, all in step, with the other atoms held, as a root mean square over sites and directions: Al 233, Ti 275 and N 541. That leaves out the forces between an atom and its own copies, the nearest 3.0 Å away, so an atom that moved alone could be far faster. The root mean square of all the frequencies at Γ, with the three acoustic ones as zero, is 393 cm⁻¹."]}, "run_times": {"this_calculation": ["Our DFT code, r²SCAN+D4 finite-difference Γ-point phonons with their ground state (16 atoms, 867 k-points): 2.4 min on 16 vCPUs (AMD EPYC)."]}}